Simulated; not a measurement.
{"formula": "GdCu5", "space_group": "F-43m", "property": "plasma frequency and Fermi velocity", "method": {"name": "r²SCAN", "program": "The DFT code and BoltzTraP2 26.3.1", "known_error": "In our tests on 28 metals, its plasma frequencies missed the measured ones by 13% in the median and were mostly too high, most of all in the magnets Fe and FeSn, at 1.7 and 2.6 times the measured."}, "notes": ["BoltzTraP2 interpolated the bands from 2480 irreducible k-points. The sums over the Fermi surface are at 300 K, without spin–orbit coupling, averaged over magnetic domains. The plasma frequency is Drude's, unscreened. All electrons are taken to have one mean free path λ, which isn't calculated. Correlations that make electrons heavier are left out.", "These are the figures of the magnetic order that is given, and can change much with that order.", "The remaining notes are on the crystal's structure and ground state.", "r²SCAN can choose the wrong magnetic order in a metal."], "caution": "The crystal's structure or ground state is in some doubt; see the notes after the results.", "values": {"plasma_frequency_eV": 2.89, "rms_fermi_velocity_1e5_m_per_s": 2.99, "resistivity_times_mean_free_path_1e-16_ohm_m2": 20.9}, "structure": {"cell": {"a": 7.003}, "sites": [["Gd", "4a", 0, 0, 0], ["Cu", "4c", 0.25, 0.25, 0.25], ["Cu", "16e", 0.6234, 0.6234, 0.6234]], "relaxed_in": "r²SCAN", "starting_structure": "a calculated one from the Open Quantum Materials Database"}, "ground_state": {"method": "r²SCAN", "program": "dft", "energy_above_hull_meV_per_atom": 26, "magnetic_order": "antiferromagnetic"}, "notes_on_the_results": {"notes": ["On their own k-mesh, these sums have 0.51 states per eV and atom at the Fermi level.", "The remaining notes are on the crystal's structure and ground state.", "The crystal lies 26 meV per atom above another structure of this formula, a measured one (COD 1524183) in space group P6/mmm."]}, "run_times": {"this_property": ["r²SCAN single point with band energies, 19 runs (12 atoms, 512 k-points, spin-polarised): from 22 s (bands at 58 k-points) to 81 s (bands at 320 k-points) on 16 vCPUs (AMD EPYC), summing to 17 min.", "BoltzTraP2, band interpolation and Boltzmann transport, 5 runs (12 atoms, 12 bands): from 7 s (132 irreducible k-points) to 54 s (2,480 irreducible k-points) on 4 vCPUs (AMD EPYC), summing to 90 s.", "Together these used 4.8 vCPU-hours."]}}